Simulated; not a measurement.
{"material": "amorphous Fe₆₉Co₁₅Ta₁₀Zr₆", "nominal_atomic_percent": {"Co": 15.0, "Fe": 69.0, "Ta": 10.0, "Zr": 6.0}, "how_its_cells_were_made": "The learned potential PET-OMat-S 1.0 cooled 4 melts of about 100 atoms (starting temperature 1600 to 1800 K) at 13 to 120 K/ps, with its pressure corrected to DFT's, to 45% of their starting temperature, and then to 300 K in a few ps. VASP, in r²SCAN at one k-point, with collinear spin from a ferromagnetic start, then relaxed each glass's atoms and volume at 0 K. So fast a quench leaves more disorder than a real glass has, and the composition may really crystallise or unmix.", "cell": "Number 4 of 4. One cell's values scatter about the glass's.", "atoms_in_the_cell": {"Co": 16, "Fe": 71, "Ta": 10, "Zr": 6}, "structure": {"method": "A learned potential's quench, relaxed in r²SCAN by VASP.", "cubic_cell_side_angstrom": 11.015, "positions_angstrom": {"Co": [[0.63, 9.53, 7.59], [1.29, 0.62, 0.32], [8.73, 3.92, 9.57], [9.64, 10.96, 7.3], [5.12, 2.07, 2.03], [8.29, 4.35, 2.89], [7.81, 8.95, 1.58], [6.95, 7.09, 0.22], [7.48, 1.26, 6.92], [7.77, 3.26, 5.25], [4.78, 6.13, 3.39], [8.29, 7.23, 6.55], [4.74, 3.12, 9.2], [1.19, 5.65, 9.24], [1.37, 5.51, 6.23], [3.97, 6.62, 5.75]], "Fe": [[9.97, 9.0, 5.76], [2.39, 7.4, 10.73], [1.39, 9.01, 3.5], [6.76, 2.61, 10.93], [0.42, 2.69, 1.51], [8.53, 5.47, 0.38], [0.86, 0.29, 2.57], [6.98, 6.57, 2.53], [4.12, 1.04, 10.9], [4.81, 5.11, 7.85], [6.33, 4.38, 1.57], [2.62, 3.8, 7.67], [7.28, 5.79, 8.37], [6.32, 5.2, 6.02], [5.41, 10.24, 4.08], [5.7, 7.33, 7.26], [2.72, 2.16, 1.67], [10.03, 9.72, 3.23], [0.77, 3.2, 5.9], [7.66, 10.68, 3.09], [5.57, 8.57, 2.19], [2.7, 10.37, 7.11], [3.77, 8.44, 3.98], [7.36, 2.07, 2.4], [9.61, 2.23, 6.47], [2.98, 10.66, 4.68], [4.22, 9.01, 0.06], [6.53, 9.49, 10.63], [3.46, 5.25, 9.82], [9.46, 8.69, 8.14], [9.32, 7.21, 2.02], [4.9, 9.45, 8.54], [0.04, 3.85, 8.27], [10.41, 4.91, 2.04], [8.8, 0.05, 5.12], [10.66, 2.01, 10.28], [10.98, 7.06, 7.27], [4.66, 6.25, 0.93], [6.04, 7.61, 4.8], [8.11, 8.44, 4.05], [8.01, 5.89, 4.58], [0.82, 7.01, 2.25], [8.91, 1.69, 8.85], [9.61, 6.28, 9.14], [10.81, 4.33, 10.67], [5.87, 3.79, 3.93], [10.61, 10.54, 9.63], [1.8, 2.07, 3.9], [10.88, 6.66, 0.16], [5.07, 7.13, 9.61], [3.74, 4.12, 2.68], [8.17, 10.36, 9.11], [1.22, 4.39, 3.5], [4.32, 3.63, 0.4], [5.99, 0.06, 1.3], [6.6, 1.27, 4.64], [3.51, 1.31, 8.31], [2.38, 6.46, 3.98], [9.16, 8.5, 10.66], [9.03, 3.05, 0.9], [0.47, 8.18, 9.45], [4.88, 0.28, 6.38], [7.11, 3.43, 8.02], [2.73, 1.7, 6.11], [4.24, 1.72, 4.13], [3.07, 7.79, 1.9], [4.36, 8.99, 6.14], [7.32, 8.03, 8.95], [1.75, 8.34, 5.73], [6.08, 4.89, 10.16], [10.04, 4.19, 4.53]], "Ta": [[0.56, 0.05, 5.35], [3.33, 4.19, 5.15], [5.23, 2.72, 6.54], [9.2, 4.86, 6.79], [0.63, 9.2, 0.9], [0.82, 1.34, 7.94], [2.42, 10.25, 9.68], [2.0, 5.08, 1.02], [2.1, 2.83, 10.09], [3.39, 10.52, 2.07]], "Zr": [[9.82, 1.84, 3.55], [10.57, 6.74, 4.53], [7.1, 9.64, 6.53], [2.83, 7.41, 7.99], [9.02, 0.28, 0.72], [6.09, 0.85, 9.06]]}}, "density": {"method": "The volume that VASP's r²SCAN gave after the learned potential's quench.", "known_error": "Against 31 measured amorphous metals it was 3% high on average, and its root-mean-square error in a change was 9%.", "g_per_cm3": 9.03}}